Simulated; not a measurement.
{"formula": "CuCrS2", "space_group": "P3m1", "property": "magnetic ground state among collinear orders", "method": {"name": "r²SCAN", "program": "dft", "known_error": "On insulators without a U in our tests, it told rightly whether a magnet has a net moment or is an antiferromagnet in 124 of 135, missed measured ordered moments by 0.4 μB on average, and gave an order to 9 of 22 that really have none. Its competing phases and elements may have used any of our builds. Put on one zero, their energies agreed within 0.13 meV per atom in nine of ten, but about one magnetic run in fifty ended in another state."}, "notes": ["The moments are spins alone, and a site's is that within a sphere whose radius is about 0.4 of its atom's shortest bond.", "A label such as S1 counts that element's sites, in the structure's order."], "caution": "Some of these results are doubtful; see the notes after them.", "structure": {"cell": {"a": 3.545, "c": 6.008}, "sites": [["Cu", "1a", 0, 0, 0], ["Cr", "1b", "1/3", "2/3", 0.4276], ["S", "1a", 0, 0, 0.6336], ["S", "1c", "2/3", "1/3", 0.1913]], "relaxed_in": "r²SCAN", "starting_structure": "a calculated one from the Open Quantum Materials Database"}, "values": {"magnetic_order": "antiferromagnetic", "kind_of_order_is_decided_in_this_method": true, "net_moment_μB_per_formula_unit": 0.0, "site_moments_μB": {"Cr": [2.8, -2.8], "S1": [0.08, -0.08]}, "list_of_orders": [{"order": "the ground state's order (spins opposed in none of the Cr–Cr pairs at 3.55 Å and all at 6.01 Å)", "energy_meV_per_magnetic_atom": -6.8}, {"order": "spins opposed in none of the Cr–Cr pairs at 3.55 Å and half at 6.01 Å", "energy_meV_per_magnetic_atom": -3.4}, {"order": "parallel spins", "energy_meV_per_magnetic_atom": 0}, {"order": "spins opposed in 1/3 of the Cr–Cr pairs at 3.55 Å and all at 6.01 Å", "energy_meV_per_magnetic_atom": 11.1}]}, "ground_state": {"method": "r²SCAN", "program": "dft", "energy_above_hull_meV_per_atom": 37}, "notes_on_the_results": {"notes": ["By their coarse meshes of k-points, the list's energies can be several meV off.", "Another structure of this formula, a measured one (COD 9012113) in space group R3m, lies 27 meV per atom below the crystal.", "Spins are parallel out to 3.55 Å, and opposed in all of the Cr–Cr pairs at 6.01 Å and in none at 6.14 Å. The spins form alternating (001) layers, 6.0 Å apart.", "This is the lowest state found from nine collinear starts. The list's distances and energies, per Cr, are from rougher runs with fewer k-points, on the structure relaxed from parallel spins. With the full k-points, and relaxed only where that promised a gain, this state lies 6.8 meV per Cr below parallel spins. Relaxing this order promised next to no gain, so its structure is the one to which the parallel start relaxed. The list leaves out further states, from +30 up.", "Without a U, the gap in r²SCAN of a compound with moments on an open d shell can be several times too narrow."]}}